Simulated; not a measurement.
{"formula": "Nd2ONBr", "space_group": "P3m1", "property": "orbital make-up of the electronic states", "method": {"name": "r²SCAN, with Löwdin's projections of the states", "program": "our DFT code", "known_error": "In our tests on 61 crystals, our DFT code and VASP agreed within 0.05 eV on a centre and 1 point on a share nine times in ten, but another choice of orbitals often changes a share by 10 to 60% of itself, and typically moves a centre by 0.1 eV, or by 0.3 for an early metal's d and 0.7 for a metal's p."}, "notes": ["Our DFT code projects the states on free atoms' orbitals, made orthogonal by Löwdin's method, and our own script averages over energy, so counts and shares are approximate.", "A shell's centre is the mean energy of the middle 80% of its filled states, over all its element's atoms, and its marks are the means around their 10% and 90% points. Its count includes its share of the bonds, so a formally empty shell has one too.", "What a shell has below the lowest energy that is counted, as in the 2s bands of N, O and F, is left out, so its count can be short.", "Energies are from the valence-band top, and states are counted down to −12 eV. A shell may have gaps between its marks, so its centre is a mean and needn't be a level. Weight in a distant band can pull a mark far out, and the centre too.", "The shares of the highest filled and the lowest empty state are means over any states that are degenerate with them. Those within 0.3 eV can differ, since a flatter band nearby can outweigh that state.", "The rest of the states lies in shells that aren't named, such as most elements' outer s, or in no orbital, as between the atoms. Most metals' empty p shells aren't projected on, so their neighbours' counts and shares take in part of that weight.", "The d shell of Nd is wide enough to take in part of the neighbours' states, so its weight in the filled states can be too high.", "These states are calculated without spin–orbit coupling, which would split Br 4p.", "The remaining notes are on the crystal's structure and ground state.", "Nd is calculated as trivalent, with its 4f electrons held in the core, so their moment and levels are left out. Its PAW file is pslibrary's, regenerated with an added f projector that was set by agreement with VASP.", "The gap in r²SCAN is usually too narrow, but the 4f levels that are left out, above all Pr's and Tb's, can really lie inside a wide gap, and make the real one narrower still."], "structure": {"cell": {"a": 4.02, "c": 7.487}, "sites": [["Nd", "1a", 0, 0, 0], ["Nd", "1b", "1/3", "2/3", 0.3718], ["O", "1a", 0, 0, 0.3275], ["N", "1b", "1/3", "2/3", 0.0671], ["Br", "1c", "2/3", "1/3", 0.6791]], "relaxed_in": "r²SCAN", "starting_structure": "a calculated one from the Alexandria database"}, "values": {"filled_shells": {"Nd 5d": {"electrons_per_atom": 1.6, "centre_eV": -2.27, "lower_mark_eV": -6.9, "upper_mark_eV": -0.3}, "O 2p": {"electrons_per_atom": 4.8, "centre_eV": -2.8, "lower_mark_eV": -3.7, "upper_mark_eV": -2.0}, "N 2p": {"electrons_per_atom": 4.0, "centre_eV": -0.66, "lower_mark_eV": -1.5, "upper_mark_eV": -0.1}, "Br 4p": {"electrons_per_atom": 5.4, "centre_eV": -3.35, "lower_mark_eV": -4.2, "upper_mark_eV": -2.3}}, "shares_within_0.3_eV_of_the_valence_band_top_percent": {"N 2p": 69, "Nd 5d": 16, "O 2p": 6, "Br 4p": 3, "the rest": 6}, "shares_within_0.3_eV_of_the_conduction_band_bottom_percent": {"Nd 5d": 87, "N 2p": 6, "O 2p": 1, "the rest": 5}, "shares_of_the_highest_filled_state_percent": {"N 2p": 70, "Nd 5d": 14, "O 2p": 8, "Br 4p": 3, "the rest": 5}, "shares_of_the_lowest_empty_state_percent": {"Nd 5d": 90, "N 2p": 5, "the rest": 5}}, "ground_state": {"method": "r²SCAN", "program": "our DFT code", "energy_above_hull_meV_per_atom": 0, "magnetic_order_without_4f_moments": "none"}, "run_times": {"this_property": ["Our DFT code, r²SCAN single point with density of states (5 atoms, 196 k-points, 2,048-point k-mesh for the density of states): 54 s on 4 vCPUs (Intel Xeon)."]}}